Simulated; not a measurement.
{"formula": "ScMn6Ge6", "space_group": "P6/mmm", "property": "vacancy", "of": {"defect": "Ge vacancy", "site": ["Ge", "2d", "1/3", "2/3", 0.5], "charge": 0}, "method": {"name": "r²SCAN supercell, relaxed in a fixed cell", "program": "dft", "known_error": "In 25 pure metals the vacancy's energy was 0.3 eV from the measured one on average and up to 1.1 eV off; no alloy or metallic compound was checked, and of magnetic compounds only two oxides, whose O vacancies were 0.3 and 0.9 eV too high."}, "notes": ["It is in an antiferromagnetic supercell of 104 atoms that repeats every 10.2 Å.", "An element's sites are numbered in the order in which the structure lists them.", "The remaining notes are on the crystal's structure and ground state.", "r²SCAN can give a metal moments that are too large, or that the real one lacks, and can choose the wrong order."], "caution": "Some of these results are doubtful; see the notes after them.", "structure": {"cell": {"a": 5.125, "c": 8.086}, "sites": [["Sc", "1a", 0, 0, 0], ["Mn", "6i", 0.5, 0, 0.2502], ["Ge", "2c", "1/3", "2/3", 0], ["Ge", "2d", "1/3", "2/3", 0.5], ["Ge", "2e", 0, 0, 0.3388]], "relaxed_in": "r²SCAN", "starting_structure": "a measured one from the Crystallography Open Database"}, "values": {"formation_energy_with_its_atom_put_in_its_element_eV": 2.44, "the_same_with_no_atom_moved_eV": 2.51, "element_as": "Ge (space group Fd-3m)", "change_of_net_moment_muB": 2.7}, "ground_state": {"method": "r²SCAN", "program": "dft", "energy_above_hull_meV_per_atom": 3, "magnetic_order": "antiferromagnetic"}, "notes_on_the_results": {"notes": ["Of the sites that DFT relaxed, the cheapest is Ge2.", "Relaxing moves the nearest atoms: 6 Mn by 0.04 Å inwards; 3 Ge by 0.01 Å inwards.", "A learned potential (PET-OMat) gave DFT its first guesses, and found no other low minimum by pushing the atoms around this vacancy. Also relaxed: Ge3, 0.13 eV higher (its largest move is Ge's 0.30 Å); Ge1, 0.59 eV higher (its largest move is Ge's 0.05 Å). Part of that comparison is only on the relaxation's coarser k-points.", "The crystal lies above a mixture that has elemental Ge, so Ge's chemical potential in it may be above the element's, which would raise the energy by as much."]}, "run_times": {"this_property": ["The learned potential PET-OMat, relaxations of a supercell with a vacancy (103 atoms, 3 defect positions): 87 s on 16 vCPUs (AMD EPYC).", "r²SCAN relaxation in a fixed cell, 4 runs (18 k-points, spin-polarised): from 2.4 min (103 atoms, 4 steps) to 3.4 min (103 atoms, 5 steps) on 16 vCPUs (AMD EPYC), summing to 12 min.", "r²SCAN single point, 6 runs (spin-polarised): from 57 s (26 atoms, 576 k-points) to 7.3 min (103 atoms, 144 k-points) on 16 vCPUs (AMD EPYC), summing to 22 min.", "r²SCAN single point (26 atoms, 72 k-points, spin-polarised): 38 s on 4 vCPUs (AMD EPYC).", "Together these used 9.3 vCPU-hours.", "Its runs, timed or not, include those on the perfect crystal, but not any shared ones behind its element's energy."]}}